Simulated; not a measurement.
{"formula": "Ca4P2O", "space_group": "I4/mmm", "property": "Seebeck coefficient against doping and temperature", "of": {"carriers": "holes"}, "method": {"name": "Boltzmann equation at a constant relaxation time, on HSE06's bands with spin–orbit coupling, as our own script fitted them to its levels and r²SCAN's", "program": "The DFT code and BoltzTraP2 26.3.1"}, "notes": ["BoltzTraP2 interpolated the bands from 94 k-points that symmetry leaves distinct, and misses further points near the edges by about 2 meV.", "Each mass is that of one parabolic band with as many holes and the same conductivity or Seebeck coefficient.", "The values without an axis are for grains of all orientations side by side.", "While one sign of carrier conducts, the coefficient depends on how the relaxation time changes with energy, and not on its length. The second set of values has scattering in proportion to the density of states, which in doped crystals missed measurements by more, nearly always falling short, and sometimes had the wrong sign.", "Doping only moves the Fermi level in the static crystal's bands, which is crude at 10²¹ per cm³. Phonon drag and polarons are left out, and whether the crystal can be so doped or so heated isn't calculated.", "The remaining notes are on the crystal's structure and ground state.", "The gap in r²SCAN is typically 20 to 30% too narrow, by our tests."], "caution": "Some of these results are doubtful; see the notes after them.", "structure": {"cell": {"a": 4.486, "c": 15.042}, "sites": [["Ca", "4c", 0, 0.5, 0], ["Ca", "4e", 0, 0, 0.1732], ["P", "4e", 0, 0, 0.3638], ["O", "2a", 0, 0, 0]], "relaxed_in": "r²SCAN", "starting_structure": "a calculated one from the Materials Project"}, "values": {"net_doping_per_cm3": [1e+18, 1e+19, 1e+20, 1e+21], "seebeck_coefficient_microvolt_per_K": {"300 K": [521, 327, 161, 57], "600 K": [643, 446, 258, 105], "900 K": [708, 510, 315, 142]}, "seebeck_coefficient_with_scattering_by_density_of_states_microvolt_per_K": {"300 K": [430, 240, 91, 22], "600 K": [551, 354, 174, 52], "900 K": [620, 422, 232, 78]}, "seebeck_coefficient_by_axis_microvolt_per_K": {"a": {"300 K": [550, 355, 179, 63], "600 K": [664, 466, 274, 114], "900 K": [724, 526, 330, 152]}, "c": {"300 K": [487, 294, 133, 41], "600 K": [605, 408, 223, 80], "900 K": [668, 470, 277, 107]}}, "conductivity_over_relaxation_time_1e18_per_ohm_m_s": {"300 K": [0.032, 0.32, 3.1, 28], "600 K": [0.03, 0.3, 2.9, 27], "900 K": [0.028, 0.28, 2.7, 25]}, "conductivity_over_relaxation_time_by_axis_1e18_per_ohm_m_s": {"a": {"300 K": [0.026, 0.26, 2.9, 31], "600 K": [0.029, 0.29, 3.0, 31], "900 K": [0.029, 0.29, 3.0, 29]}, "c": {"300 K": [0.046, 0.44, 3.6, 21], "600 K": [0.032, 0.31, 2.9, 19], "900 K": [0.024, 0.24, 2.3, 17]}}, "fermi_level_below_the_valence_band_top_eV": {"300 K": [-0.08, -0.02, 0.06, 0.23], "600 K": [-0.24, -0.12, 0.01, 0.21], "900 K": [-0.42, -0.24, -0.06, 0.18]}, "conductivity_mass_in_electron_masses": {"300 K": [0.87, 0.88, 0.91, 1.0], "600 K": [0.94, 0.94, 0.96, 1.1], "900 K": [1.0, 1.0, 1.0, 1.1]}, "seebeck_mass_in_electron_masses": {"300 K": [1.2, 1.3, 1.5, 1.9], "600 K": [1.6, 1.6, 1.7, 1.9], "900 K": [1.8, 1.8, 1.8, 1.9]}, "highest_power_factor_over_relaxation_time_1e10_W_per_m_K2_s": {"300 K": 10, "600 K": 30, "900 K": 50}, "doping_at_that_power_factor_per_cm3": {"300 K": 4e+20, "600 K": 7e+20, "900 K": 9e+20}, "seebeck_coefficient_at_that_power_factor_microvolt_per_K": {"300 K": 90, "600 K": 122, "900 K": 149}, "with_a_coefficient_of_at_least_100_microvolt_per_K": {"highest_power_factor_over_relaxation_time_1e10_W_per_m_K2_s": {"300 K": 9.9}, "doping_at_that_power_factor_per_cm3": {"300 K": 3e+20}, "seebeck_coefficient_at_that_power_factor_microvolt_per_K": {"300 K": 100}}, "gap_of_these_bands_eV": 2.04}, "ground_state": {"method": "r²SCAN", "program": "dft", "energy_above_hull_meV_per_atom": 0, "magnetic_order": "none"}, "notes_on_the_results": {"notes": ["The bands are r²SCAN's, corrected by a fit to HSE06's own levels at 43 k-points. Near the edges the fit misses a point that is left out of it by about 5 meV, on average.", "The bands have a gap of 2.04 eV, against a gap of 1.61 eV in r²SCAN with spin–orbit coupling.", "Within 0.3 eV of their top, the valence bands have maxima at Γ (one valley), at Γ (one valley, 0.03 eV lower) and at Γ (one valley, 0.08 eV lower).", "The highest power factor is sought among the dopings of 10¹⁷ to 10²¹ per cm³ that give the coefficient the carriers' own sign, and leave the Fermi level within 0.5 eV of the gap. At 300 K its coefficient is under 100 μV/K in size, so the carriers' own conduction of heat would leave a poor thermoelectric."], "on_the_method": {"known_error": "In our only tests with gaps over 1 eV in r²SCAN, on three oxides and TiCoSb, whose gaps reach 2.2 eV, it fell short of all 14 measured coefficients, typically by a third."}}, "run_times": {"this_property": ["r²SCAN+SOC single point with band energies, 3 runs (7 atoms, 75 k-points): from 8 s (bands at 37 k-points) to 14 s (bands at 51 k-points) on 16 vCPUs (AMD EPYC), summing to 33 s.", "r²SCAN+SOC single point with band energies, 2 runs (7 atoms, 75 k-points): 12 s (bands at 12 k-points) and 12 s (bands at 4 k-points) on 4 vCPUs.", "Gaussian-process model of a hybrid's correction to the bands, 3 runs: 1 s each on 4 vCPUs (AMD EPYC), summing to 3 s.", "HSE06+SOC single point with band energies, 2 runs (7 atoms, 75 k-points, light settings): 58 s (bands at 18 k-points) and 75 s (bands at 13 k-points) on 16 vCPUs (AMD EPYC).", "BoltzTraP2, band interpolation and Boltzmann transport (7 atoms, 8 bands, 94 irreducible k-points): 4 s on 4 vCPUs (AMD EPYC).", "BoltzTraP2, band interpolation and search for valleys (7 atoms, 8 bands, 94 irreducible k-points): 2 s on 4 vCPUs (AMD EPYC).", "Together these used 46 vCPU-minutes."]}}